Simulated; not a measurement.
{"formula": "Mn(SCN)2", "space_group": "C2/m", "property": "magnetocrystalline anisotropy and orbital moments", "method": {"name": "r²SCAN with spin–orbit coupling, in the projected form, by second variation", "program": "dft", "known_error": "On insulators with first-row d³ or high-spin d⁵ ions in our tests, it missed the measured anisotropy by up to 0.35 meV per magnetic atom. On eight of those in the DFT code, second variation missed by up to 0.13 meV, which was half of that crystal's measured value, and gave the wrong sign for one with a tiny anisotropy. r²SCAN has no unique form for spins that can tilt. On 60 random magnets with small cells, in the DFT code but with older PAW data and coarser k-meshes, the spin–orbit part in its multicollinear form, which we trust less, differed from the projected form's by a median of 21%, and had the other sign for 6. In the projected form, second variation came within 10% of self-consistent runs for 56 of the 58 of those that had both."}, "notes": ["The anisotropy is for 0 K, and includes the dipolar energy. We haven't tested the orbital moments against measurements.", "The remaining notes are on the crystal's structure and ground state.", "Without a U, the gap in r²SCAN+rVV10 of a compound with moments on an open d shell can be several times too narrow.", "r²SCAN+rVV10 can choose the wrong magnetic order, or give one to a crystal that really has none."], "values": {"anisotropy_constant_MJ_per_m3": 0.0046, "anisotropy_energy_meV_per_magnetic_atom": 0.0035, "easy_axis": "[−0.45 0 1]", "hard_axis": "[203]", "direction_is_clear_of_the_known_error": false, "orbital_moments_μB": {"spins along [−0.45 0 1]": {"Mn": 0.004}, "spins along b": {"Mn": 0.001}}}, "structure": {"cell": {"a": 10.653, "b": 3.846, "c": 6.11, "beta": 103.22}, "sites": [["Mn", "2a", 0, 0, 0], ["C", "4i", 0.2424, 0, 0.7802], ["N", "4i", 0.1419, 0, 0.8273], ["S", "4i", 0.3829, 0, 0.7162]], "relaxed_in": "r²SCAN+rVV10", "starting_structure": "a calculated one from the Open Quantum Materials Database"}, "ground_state": {"method": "r²SCAN+rVV10", "program": "dft", "energy_above_hull_meV_per_atom": 268, "magnetic_order": "antiferromagnetic"}, "notes_on_the_results": {"notes": ["In the calculated order, spins are parallel out to 3.85 Å, and opposed in all of the Mn–Mn pairs at 5.66 Å and in none at 6.11 Å. The real crystal's pattern can be another.", "Spin–orbit coupling is added to the collinear state by second variation. In r²SCAN the spin moments within atomic spheres are Mn ±3.94 μB. Without spin–orbit coupling, and on a rough k-mesh, the gap is about 2.2 eV.", "The easiest direction comes out as [−0.45 0 1]. Spins along b cost 0.0035 meV per magnetic atom more, and along [203], the hardest, 0.0561. The barrier between the first two is K = 0.0046 MJ/m³. K is less than semilocal functionals usually miss by in an insulator, so which direction is easier isn't settled.", "In meV per magnetic atom, the energy along b less that along [−0.45 0 1] is made of +0.058 from spin–orbit coupling in second variation and −0.055 from the dipolar fields between the atoms (without a sample's shape). Half the change in each element's spin–orbit energy is Mn +0.039, C +0.000, N +0.001, S +0.019. That splits what two elements cause together equally between them, and would add up to the first part if second order were exact.", "Orbital moments are means over a site's atoms, projected on orthogonalised (Löwdin) atomic orbitals, in second variation, and positive where parallel to the atom's spin.", "The dipolar part is summed over the spin density of the run without spin–orbit coupling. It leaves out each atom's field on itself, taking an atom to be all the points that lie nearest to it. With touching spheres as the atoms, it would be −0.081 meV per magnetic atom, in place of −0.055.", "In its projected form, r²SCAN sees the spin density only along the direction that is being tested, so a tilt of the spins away from that direction has no exchange field.", "The finest k-mesh has 320 points, with a smearing of 0.05 eV. The directions are compared by their free energies at that smearing. The PAW data and the cutoff, of 561 eV, are the defaults of the DFT code."]}, "run_times": {"this_property": ["r²SCAN single point (14 atoms, 40 k-points, spin-polarised): 8 s on 4 vCPUs (Intel Xeon).", "NumPy and SciPy, dipolar sum over the spin density: 4 s on 4 vCPUs (Intel Xeon).", "r²SCAN single point with force-theorem magnetic anisotropy, continued from the converged state, 2 runs (14 atoms, 40 k-points, spin-polarised): 38 s and 88 s (320-point k-mesh for the non-self-consistent bands) on 4 vCPUs (Intel Xeon).", "Together these used 9.2 vCPU-minutes."]}}